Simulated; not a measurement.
{"formula": "CaHfTaIr2", "space_group": "I-4m2", "property": "Mössbauer parameters", "of": {"nucleus": "193Ir"}, "method": {"name": "r²SCAN", "program": "dft", "known_error": "These runs use's own PAW data, which differ from the ground state's."}, "notes": ["Spin–orbit coupling is left out, which can move the gradients at and beside Hf, Ta and Ir. In our tests it moved some heavy elements' by next to nothing, and Bi's in Bi₂Se₃ by over half."], "values": {"sites": {"Ir": {"isomer_shift_mm_per_s": 2.81, "quadrupole_splitting_mm_per_s": -3.79, "Vzz_1e21_V_per_m2": -24.2, "asymmetry": 0.31, "Vzz_axis": "along c (towards a neighbouring Ir)"}}}, "structure": {"cell": {"a": 4.449, "c": 10.704}, "sites": [["Ca", "2a", 0, 0, 0], ["Hf", "2c", 0, 0.5, 0.25], ["Ta", "2d", 0, 0.5, 0.75], ["Ir", "4e", 0, 0, 0.3796]], "relaxed_in": "r²SCAN", "starting_structure": "a calculated one from the Alexandria database"}, "ground_state": {"method": "r²SCAN", "program": "dft", "energy_above_hull_meV_per_atom": 10, "magnetic_order": "none"}, "notes_on_the_results": {"notes": ["The parameters are for atoms at rest. Velocities are for the γ ray of 73 keV. The splitting has the sign of eQVzz, for the ground level's tabulated quadrupole moment Q of +751 mb (Stone, IAEA, INDC(NDS)-0833, 2021).", "By Löwdin's projections in the DFT code, Ir's d orbitals hold 7.96 electrons, and dxy + dx²−y² − (dxz + dyz)/2 − dz² is +0.03, with z along the axis of Vzz. These counts move charge from anions to cations, so they compare only between sites with like neighbours, and to about 0.03 electron. A positive imbalance makes Vzz more positive, but uneven p orbitals, which aren't counted, often outweigh it.", "The isomer shift is against Ir metal, from the density at the nucleus by a straight line that is fitted to the measured shifts of 7 sites. So few sites make the known error itself unsure, and five of them are complex ions, which we calculated in salts of our own choice."]}, "run_times": {"this_property": ["r²SCAN single point with electric field gradients (5 atoms, 3,888 k-points): 1.9 min on 4 vCPUs (Intel Xeon).", "r²SCAN single point with electric field gradients on a coarser k-mesh as a check (5 atoms, 1,728 k-points): 2.2 min on 4 vCPUs (Intel Xeon).", "r²SCAN single point (5 atoms, 864 k-points): 35 s on 4 vCPUs (AMD EPYC).", "Together these used 19 vCPU-minutes."]}}